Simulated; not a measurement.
{"formula": "KGa(SeO4)2", "space_group": "C2/m", "property": "refractive index and optical absorption", "method": {"name": "r²SCAN by independent particles, moved to HSE06's gap, without excitons, local fields, phonons or spin–orbit coupling", "program": "dft", "known_error": "In our tests on 54 crystals with direct gaps over 1.2 eV, it missed the refractive index measured below the gap by 3% on average, while Abbe numbers were about a quarter too high, and absorption near the edge was often only half the measured."}, "notes": ["The remaining notes are on the crystal's structure and ground state.", "The gap in r²SCAN is typically 20 to 30% too narrow, by our tests."], "values": {"refractive_index_at_long_wavelengths": 1.68, "electronic_permittivity": 2.84, "refractive_index_at_589_nm": 1.7, "refractive_index_at_589_nm_by_polarisation": {"perpendicular to the bc plane": 1.69, "along b": 1.69, "along c": 1.73}, "birefringence_at_long_wavelengths": 0.037, "birefringence_at_589_nm": 0.038, "abbe_number": 50, "onset_of_direct_absorption_at_1_per_μm_eV": 5.54, "onset_above_band_gap_eV": 0.5, "onset_of_direct_absorption_at_10_per_μm_eV": 6.43, "direct_absorption_at_589_nm_per_μm": 0, "efficiency_of_an_ideal_solar_cell_0.5_μm_thick_by_direct_absorption_percent": 0.0}, "structure": {"cell": {"a": 8.226, "b": 5.373, "c": 7.944, "beta": 95.74}, "sites": [["K", "2a", 0, 0, 0], ["Ga", "2c", 0, 0, 0.5], ["Se", "4i", 0.3753, 0, 0.698], ["O", "4i", 0.2363, 0, 0.5335], ["O", "4i", 0.3111, 0, 0.8831], ["O", "8j", 0.0066, 0.2515, 0.3181]], "relaxed_in": "r²SCAN", "starting_structure": "a calculated one, made by putting other elements into a structure from the Materials Project or the Crystallography Open Database and relaxing it with the learned potential PET-OMat"}, "ground_state": {"method": "r²SCAN", "program": "dft", "energy_above_hull_meV_per_atom": 0, "magnetic_order": "none"}, "notes_on_the_results": {"notes": ["Every transition is moved up by 1.30 eV, which makes the least direct gap 5.19 eV, as in HSE06. The band gap in HSE06 is 5.04 eV, and without phonons nothing is absorbed between the two.", "The transition across r²SCAN's least direct gap, at Γ, is forbidden or nearly so: its Kane energy 2|p|²/m is under 0.01 eV. The first transition at that point whose mean Kane energy is 1 eV or more lies 1.07 eV higher.", "Direct absorption that is under 1 per μm, but can still matter in a thick piece, begins at the least direct gap of 5.19 eV.", "Some polarisation reaches 1 per μm at 5.36 eV, and at 6.19 eV all of them do, a spread of 0.83 eV. The first polarisation lies along b and the last along c, 90° apart.", "Up to 12 eV, the mean ε₂, smoothed by 0.1 eV, has peaks of 2.2 at 7.6 eV, 2.4 at 8.4 eV, 3.4 at 10.1 eV and 3.1 at 11.3 eV.", "The onsets share the error of HSE06's gap. In our tests on crystals other than halides to which it gave 4 to 6 eV, HSE06 missed 14 measured band gaps by 0.4 eV on average, nearly always too narrow, and 28 edges of absorption by as much, either way."]}, "run_times": {"this_property": ["HSE06 single point with band energies (12 atoms, 30 k-points, bands at 5 k-points): 11 s on 16 vCPUs (AMD EPYC).", "r²SCAN single point with independent-particle optics (12 atoms, 96 k-points, 48-point k-mesh for the optics, 89 bands, k·p interpolation between the k-points): 38 s on 4 vCPUs (AMD EPYC).", "r²SCAN single point with independent-particle optics (12 atoms, 96 k-points, 1 k-point for the optics, 22 empty bands): 16 s on 4 vCPUs (Intel Xeon).", "Together these used 6.5 vCPU-minutes."]}}